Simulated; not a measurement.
{"formula": "Y4Mg3Co", "space_group": "P4/mmm", "property": "optical response and colour of a metal", "method": {"name": "r²SCAN", "program": "dft", "known_error": "In our tests on 21 metals, its reflectance near 633 nm missed the measured one by 4 percentage points in the median, but by 19 to 28 in copper, TiN and AuAl₂, and in an earlier test by 38 in VN."}, "notes": ["The spectrum is that of independent particles, without local fields or spin–orbit coupling. The free electrons' damping isn't calculated, but taken as 0.1 eV. The transitions between bands are smeared by 0.1 eV, and their lifetimes, which would smooth peaks and dips, are left out.", "A reflectance is a flat surface's at normal incidence, and the colour is that of its mirror reflection in daylight. They and ε are means over polarisations. The film is free-standing and has that mean ε, and the sunlight is AM1.5G. The sphere is far smaller than the wavelength, and a value for a range is a mean over photon energy. The dip is the lowest clear local minimum from 390 to 750 nm, and its place is only rough.", "These are the figures of the magnetic order that is given, and can change much with that order. The plasma energy and colour can be far off if the moments are false.", "The lowest plasmon is taken as the first energy at which ε₁ rises through zero with an ε₂ under 2, or under 5 if that zero is sharp. The strongest peak of energy loss can lie far higher. Over 8 eV ε₁ often grazes zero, so the plasmon can be many eV wide, and another zero could have counted. Its energy hasn't been tested against measurement.", "The remaining notes are on the crystal's structure and ground state.", "r²SCAN puts the magnetic metals Cr, Fe and Co too low in energy beside many of their compounds, so one that has been made can seem unstable, most of all where that element is among its competing phases.", "r²SCAN can give a metal moments that are too large, or that the real one lacks, and can choose the wrong order."], "values": {"unscreened_plasma_energy_of_free_electrons_eV": 3.17, "least_unscreened_plasma_energy_over_polarisations_eV": 2.39, "polarisation_of_plasmon_and_onset": "across c", "lowest_plasmon_eV": 11.74, "interband_onset_eV": null, "reflectance_percent": {"450 nm": 53, "550 nm": 48, "633 nm": 50, "650 nm": 50}, "permittivity_at_633_nm": {"ε1": -1.6, "ε2": 13}, "dip_in_reflectance": {"wavelength_nm": 550, "reflectance_percent": 48}, "interband_ε2": {"0.5 eV": 54, "0.75 eV": 39, "1 eV": 29, "1.25 eV": 21, "1.5 eV": 19, "2 eV": 13, "3 eV": 9.9, "5 eV": 5.5}, "plasmonic_quality_−ε1/ε2_at_633_nm": 0.12, "colour_CIELAB": {"L*": 75, "a*": 2, "b*": -3, "C*": 3}, "sunlight_absorbed_by_an_opaque_piece_percent": 44, "daylight_through_a_10_nm_film_percent": 32, "width_of_hyperbolic_range_eV": 0.0, "absorption_of_a_small_sphere_in_water_um2_per_um3": {"400 to 700 nm": 21, "700 to 1350 nm": 7.1}, "mean_interband_ε2_from_800_to_2500_nm": 30}, "structure": {"cell": {"a": 3.533, "c": 16.478}, "sites": [["Y", "2g", 0, 0, 0.1317], ["Y", "2g", 0, 0, 0.4022], ["Mg", "1c", 0.5, 0.5, 0], ["Mg", "2h", 0.5, 0.5, 0.2642], ["Co", "1d", 0.5, 0.5, 0.5]], "relaxed_in": "r²SCAN", "starting_structure": "a calculated one from the Alexandria database"}, "ground_state": {"method": "r²SCAN", "program": "dft", "energy_above_hull_meV_per_atom": 6, "magnetic_order": "ferrimagnetic"}, "notes_on_the_results": {"notes": ["The free electrons' plasma energy is 3.17 eV (3.5 across c and 2.4 along c). The plasmon is given for light polarised across c, where the crystal conducts best. That polarisation's ε₁ first rises through zero at 2.04 eV, but with an ε₂ of 12 that is too damped to count as a plasmon. The lowest zero that is sharp, or has little loss, is the plasmon at 11.74 eV.", "For light polarised across c, the ε₂ of the transitions between bands is already over 1 at 0.3 eV, the lowest energy that is looked at, so no onset is given. A clear window, in which it stays under 1 just above the plasmon, is looked for only where the plasmon lies under 5 eV.", "At 633 nm, depending on the polarisation, it reflects 47% across c and 55% along c, a contrast of 8 points.", "The absorption of a small sphere of it in water has no strong, clear peak between 0.5 and 5 eV, but rises to 89 μm² per μm³ by 5 eV. The sphere's plasmon needs ε₁ near −3.5 and a small ε₂.", "From 2.05 eV to 2.63 eV, ε₁ is negative for one polarisation and positive for another. But to count as hyperbolic it has to be larger in size than ε₂ in both, and no such range is 0.05 eV wide. Within that stretch it comes nearest at 2.25 eV, where ε is 1.4 + 13i across c and −4.4 + 14i along c."]}, "run_times": {"this_property": ["r²SCAN single point with independent-particle optics (8 atoms, 784 k-points, 196-point k-mesh for the optics, 130 bands, k·p interpolation between the k-points, spin-polarised): 49 s on 16 vCPUs (AMD EPYC)."]}}